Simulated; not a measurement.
{"formula": "Rh8Zn5B4", "space_group": "Cmmm", "property": "electric field gradients and quadrupole couplings", "method": {"name": "r²SCAN", "program": "dft", "known_error": "In our tests on 74 crystals, 83 quadrupole couplings of various elements lay typically 10% from the measured ones, and within 25% four times in five, though small ones can be far off."}, "notes": ["The gradients are for atoms at rest. Vzz is the tensor's principal value of largest size. A coupling is the size of eQVzz/h, for the isotope's tabulated quadrupole moment Q (Stone, IAEA, INDC(NDS)-0833, 2021). A site's number counts its element's sites in the structure's order."], "caution": "Some of these results are doubtful; see the notes after them.", "values": {"sites": {"Rh1": {"Vzz_1e21_V_per_m2": -3.54, "asymmetry": 0.99}, "Rh2": {"Vzz_1e21_V_per_m2": -2.93, "asymmetry": 0.17}, "Rh3": {"Vzz_1e21_V_per_m2": 1.35, "asymmetry": 0.87}, "Zn1": {"Vzz_1e21_V_per_m2": -0.72, "asymmetry": 0.24, "isotope": "67Zn", "quadrupole_coupling_size_MHz": 2.14, "highest_NQR_line_MHz": 0.634}, "Zn2": {"Vzz_1e21_V_per_m2": 1.05, "asymmetry": 0.16, "isotope": "67Zn", "quadrupole_coupling_size_MHz": 3.11, "highest_NQR_line_MHz": 0.927}, "Zn3": {"Vzz_1e21_V_per_m2": 1.84, "asymmetry": 0.81, "isotope": "67Zn", "quadrupole_coupling_size_MHz": 5.42, "highest_NQR_line_MHz": 1.48}, "B": {"Vzz_1e21_V_per_m2": -0.25, "asymmetry": 0.52, "Vzz_axis": "along c", "isotope": "11B", "quadrupole_coupling_size_MHz": 0.25, "highest_NQR_line_MHz": 0.131}}}, "structure": {"cell": {"a": 8.422, "b": 16.947, "c": 2.838}, "sites": [["Rh", "4e", 0.25, 0.25, 0], ["Rh", "4i", 0, 0.1219, 0], ["Rh", "8p", 0.1736, 0.4072, 0], ["Zn", "2c", 0.5, 0, 0.5], ["Zn", "4h", 0.1466, 0, 0.5], ["Zn", "4j", 0, 0.304, 0.5], ["B", "8q", 0.1879, 0.155, 0.5]], "relaxed_in": "r²SCAN", "starting_structure": "a calculated one from the Materials Project"}, "ground_state": {"method": "r²SCAN", "program": "dft", "energy_above_hull_meV_per_atom": 5, "magnetic_order": "none"}, "notes_on_the_results": {"notes": ["By Löwdin's projections, B's p orbital along the axis of Vzz holds 0.83 electrons, and the two across it 0.87 each on average. These counts move charge from anions to cations, so they compare only between sites with like neighbours, and to about 0.03 electron. In our tests an imbalance of under 0.2 electron followed the gradient poorly.", "At Rh1, Rh2, Rh3, Zn1, Zn2 and Zn3, a coarser mesh of k-points may change the gradient by up to a quarter, or by 0.04 × 10²¹ V/m² where it is small.", "Where the asymmetry is near 1, Vzz's sign and axis say little."]}, "run_times": {"this_property": ["r²SCAN single point with electric field gradients, 2 runs (17 atoms): 10 s (432 k-points) and 18 s (936 k-points) on 16 vCPUs (AMD EPYC).", "r²SCAN single point (17 atoms, 432 k-points): 17 s on 16 vCPUs (AMD EPYC).", "Together these used 12 vCPU-minutes."]}}